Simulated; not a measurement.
{"material": "amorphous Al₇₄Hf₁₆Lu₁₀ oxide", "family": "amorphous high-κ oxides", "design": {"base": "Al", "second": "Hf", "second_percent": 16, "third": "Lu", "third_percent": 10, "fourth": null, "fourth_percent": 0, "nitrogen": 0}, "nominal_atomic_percent": {"Al": 28.68, "Hf": 6.2, "Lu": 3.88, "O": 61.24}, "method": "One cell of this glass, which learned potentials quenched from the melt and DFT then relaxed. One cell's values scatter about the glass's. Springs kept the hot anions from pairing. So fast a quench leaves more disorder than a real glass has, and the composition may really crystallise or unmix. VASP then calculated the cells in r²SCAN+rVV10 at one k-point, without spin. A cell counts as relaxed if no force is over 0.15 eV/Å. A learned potential proposes how the ions follow a strain or a field, and directions in which it slides are pinned. That can leave one cell's modulus a fifth too high. The moduli are Voigt's averages, an upper bound. Neighbours are counted within 1.32 times the cation's usual distance to its three nearest anions, and their means are over the cations. The mean bond length averages each kind of bond's median. The formation energy is from the elements' crystals and molecules, whose runs had their own cutoff and k-meshes, with no correction. The electrons' responses are plain r²SCAN's. The spectrum is of independent electrons on a finer mesh, with the empty bands raised by HSE06's shift. Tauc's line is fitted where α is 30,000 to 200,000 per cm, and no gap is given where it ends well below the cells' lowest transitions. The index is at 633 nm, from ε∞ in a finite field, with that spectrum's dispersion.", "check_against_measurements": {"summary": "Against measurements on dense films and bulk glasses of oxides and oxynitrides, this method's mean error, and its root-mean-square error in a change, were: density 1% low and 5% (45 cases); Young's modulus 18% low and 21% (29 cases); index 1% high and 3% (34 cases); dielectric constant κ 3% low and 37% (76 cases); Tauc gap 13% low and 23% (31 cases, and 1 with no value). Over amorphous materials of all sorts, they were 1% high and 2% for 50 bond lengths, and 1% high and 13% for 53 coordination numbers. No formation energy or thermal conductivity was compared.", "properties": {"density": {"bar": "met", "least_change_taken_as_resolved": "12%"}, "Young's modulus": {"bar": "missed, with an error in a change of 21% (23% among films), against a bar of 11% and 64% for predicting no change", "least_change_taken_as_resolved": "26%"}, "refractive index": {"bar": "missed, with an error in a change of 4.1% among films, against a bar of 3.5% and 19% for predicting no change", "least_change_taken_as_resolved": "7%"}, "dielectric constant κ": {"bar": "missed, with an error in a change of 37% (45% among films), against a bar of 15% and 90% for predicting no change", "least_change_taken_as_resolved": "57%"}, "Tauc gap": {"bar": "missed, with an error in a change of 23%, against a bar of 9% and 39% for predicting no change", "least_change_taken_as_resolved": "26%"}, "mean bond length": {"bar": "missed, with an error in a change of 2.7% among films, against a bar of 2% and 22% for predicting no change", "least_change_taken_as_resolved": "4%"}, "mean coordination number": {"bar": "missed, with an error in a change of 13% (15% among films), against a bar of 10% and 69% for predicting no change", "least_change_taken_as_resolved": "17%"}}}, "atoms_in_the_cell": {"Al": 28, "Hf": 6, "Lu": 4, "O": 60}, "density_g_per_cm3": 5.008, "youngs_modulus_gpa": 133.471, "mean_coordination": 5.0, "mean_bond_length_angstrom": 1.924, "formation_energy_ev_per_atom": -3.356, "bulk_modulus_gpa": 122.608, "shear_modulus_gpa": 50.612, "failures": [], "structure_from_the_learned_potential": {"cubic_cell_side_angstrom": 10.49, "positions_angstrom": {"Al": [[0.482, 7.837, 2.902], [0.719, 3.885, 9.057], [7.83, 7.819, 1.554], [8.991, 9.403, 8.131], [0.782, 8.969, 5.714], [9.462, 6.69, 9.472], [6.385, 4.076, 3.562], [3.414, 3.852, 9.651], [5.516, 2.434, 6.296], [3.634, 0.388, 5.463], [3.919, 6.315, 7.839], [9.027, 3.559, 4.077], [1.59, 8.338, 8.494], [7.335, 6.795, 7.306], [7.107, 1.164, 3.611], [5.909, 9.239, 2.276], [8.976, 9.736, 3.29], [3.149, 8.905, 1.508], [7.939, 4.833, 0.848], [0.281, 9.288, 0.387], [10.362, 5.342, 2.518], [7.852, 2.447, 8.972], [1.945, 6.522, 0.132], [4.086, 4.911, 5.029], [2.26, 2.831, 6.851], [8.12, 10.409, 0.461], [8.541, 6.43, 4.796], [9.34, 4.375, 7.153]], "Hf": [[2.003, 1.268, 10.391], [1.567, 2.577, 3.954], [9.752, 2.065, 1.408], [4.853, 5.853, 1.718], [4.095, 1.773, 2.133], [6.023, 4.603, 8.654]], "Lu": [[3.598, 7.996, 4.674], [9.555, 1.3, 6.327], [6.86, 9.672, 5.721], [1.203, 5.765, 5.729]], "O": [[5.682, 6.603, 7.998], [4.797, 9.514, 5.681], [6.145, 1.271, 5.171], [2.219, 2.586, 8.679], [9.293, 9.667, 9.831], [9.485, 6.71, 3.291], [6.343, 2.682, 7.918], [8.163, 1.569, 10.434], [1.444, 8.786, 1.717], [0.385, 2.712, 10.357], [0.334, 4.438, 3.944], [5.79, 0.583, 2.532], [4.259, 8.901, 2.859], [6.099, 7.349, 1.82], [3.779, 2.439, 0.154], [6.903, 9.248, 0.723], [1.581, 9.852, 9.462], [9.62, 5.9, 6.088], [3.271, 1.31, 3.967], [3.842, 1.818, 6.575], [7.819, 4.979, 4.216], [1.191, 7.69, 6.912], [3.392, 0.068, 0.939], [0.941, 6.297, 1.627], [1.155, 1.801, 5.835], [7.375, 8.864, 3.308], [9.339, 4.169, 1.696], [9.307, 2.675, 8.078], [8.393, 6.507, 0.409], [2.027, 2.346, 2.009], [0.94, 4.149, 7.24], [4.024, 4.473, 8.012], [8.47, 0.528, 2.135], [10.337, 9.074, 4.178], [3.55, 6.274, 6.125], [4.783, 3.547, 2.784], [6.648, 4.917, 1.952], [10.282, 9.785, 6.991], [3.408, 7.189, 0.955], [7.433, 3.945, 9.935], [2.885, 7.215, 8.899], [10.13, 2.147, 3.428], [7.441, 7.516, 5.725], [0.508, 7.573, 9.835], [2.334, 9.69, 5.455], [4.356, 6.0, 3.684], [7.571, 2.776, 3.279], [0.394, 0.495, 0.99], [5.53, 3.967, 5.335], [4.797, 4.924, 10.328], [9.014, 3.25, 5.759], [2.637, 3.923, 5.232], [9.879, 5.115, 8.918], [1.993, 4.872, 9.966], [7.639, 5.089, 7.511], [7.794, 10.477, 7.467], [9.462, 8.681, 1.723], [8.523, 7.668, 8.295], [8.391, 0.336, 4.638], [1.608, 7.279, 4.218]]}}, "structure_relaxed_by_dft": {"cubic_cell_side_angstrom": 10.495, "positions_angstrom": {"Al": [[0.449, 7.817, 2.919], [0.715, 3.854, 9.037], [7.779, 7.799, 1.297], [8.998, 9.425, 8.164], [0.786, 8.958, 5.708], [9.483, 6.684, 9.393], [6.4, 4.048, 3.529], [3.416, 3.86, 9.659], [5.538, 2.428, 6.26], [3.622, 0.413, 5.464], [3.934, 6.3, 7.862], [9.0, 3.497, 4.091], [1.609, 8.322, 8.486], [7.324, 6.786, 7.281], [7.109, 1.049, 3.584], [5.874, 9.306, 2.312], [8.937, 9.76, 3.379], [3.103, 8.917, 1.543], [7.957, 4.784, 0.802], [0.3, 9.279, 0.346], [10.382, 5.31, 2.527], [7.869, 2.358, 8.933], [1.958, 6.506, 0.133], [4.112, 4.921, 5.016], [2.306, 2.853, 6.851], [8.148, 10.417, 0.515], [8.554, 6.389, 4.804], [9.349, 4.384, 7.161]], "Hf": [[1.99, 1.269, 10.372], [1.572, 2.582, 3.964], [9.801, 2.061, 1.424], [4.89, 5.871, 1.75], [4.081, 1.812, 2.111], [6.041, 4.569, 8.654]], "Lu": [[3.625, 8.016, 4.72], [9.639, 1.317, 6.384], [6.868, 9.744, 5.801], [1.226, 5.756, 5.701]], "O": [[5.694, 6.589, 8.014], [4.776, 9.539, 5.781], [6.12, 1.232, 5.14], [2.218, 2.573, 8.668], [9.271, 9.589, 9.885], [9.542, 6.663, 3.343], [6.367, 2.669, 7.872], [8.229, 1.547, 10.434], [1.381, 8.765, 1.706], [0.406, 2.707, 10.359], [0.369, 4.421, 3.95], [5.753, 0.678, 2.407], [4.231, 8.939, 2.875], [6.197, 7.398, 1.986], [3.754, 2.446, 0.15], [6.872, 9.284, 0.73], [1.568, 9.837, 9.447], [9.635, 5.899, 6.107], [3.298, 1.342, 3.961], [3.865, 1.84, 6.572], [7.831, 4.942, 4.209], [1.241, 7.684, 6.897], [3.33, 0.074, 0.964], [0.93, 6.279, 1.613], [1.213, 1.81, 5.842], [7.143, 9.349, 3.575], [9.349, 4.159, 1.677], [9.362, 2.715, 8.119], [8.354, 6.466, 0.275], [1.972, 2.329, 2.001], [0.993, 4.158, 7.232], [4.035, 4.452, 8.017], [8.497, 0.541, 2.174], [10.309, 9.044, 4.197], [3.583, 6.26, 6.142], [4.759, 3.638, 2.72], [6.686, 4.938, 1.928], [10.288, 9.743, 7.013], [3.411, 7.199, 0.988], [7.429, 3.873, 9.918], [2.893, 7.196, 8.926], [10.144, 2.155, 3.438], [7.441, 7.507, 5.694], [0.506, 7.561, 9.822], [2.31, 9.731, 5.428], [4.37, 6.043, 3.696], [7.546, 2.715, 3.303], [0.372, 0.462, 0.953], [5.542, 3.948, 5.293], [4.803, 4.941, 10.343], [9.053, 3.256, 5.781], [2.662, 3.939, 5.214], [9.907, 5.111, 8.884], [1.989, 4.864, 9.958], [7.649, 5.088, 7.515], [7.853, 0.12, 7.598], [9.304, 8.649, 1.805], [8.514, 7.686, 8.258], [8.507, 0.434, 4.744], [1.631, 7.318, 4.213]]}}, "run_times": ["melt and quench on the learned potential PET-MAD-S 1.6 (with VASP's single points, to correct its pressure), 6 runs (98 to 103 atoms): 9,062 to 15,323 s each on 4 vCPUs (AMD EPYC).", "r²SCAN+rVV10 relaxation in VASP, 6 runs (98 to 103 atoms): 508 to 4,377 s each on 16 vCPUs (AMD EPYC, Intel Xeon).", "r²SCAN response to a field in VASP, 4 runs (98 to 101 atoms): 817 to 2,065 s each on 16 vCPUs (AMD EPYC, Intel Xeon).", "r²SCAN+rVV10 force constants in VASP, 4 runs (98 to 101 atoms): 532 to 788 s each on 16 vCPUs (AMD EPYC, Intel Xeon).", "r²SCAN+rVV10 elastic constants in VASP, 6 runs (98 to 103 atoms): 774 to 1,332 s each on 16 vCPUs (AMD EPYC, Intel Xeon).", "HSE06 levels in VASP, 4 runs (98 to 101 atoms): 236 to 289 s each on 16 vCPUs (AMD EPYC).", "r²SCAN optical spectrum in VASP, 4 runs (98 to 101 atoms): 398 to 541 s each on 16 vCPUs (AMD EPYC, Intel Xeon)."]}